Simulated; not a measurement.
{"formula": "Ni6Si2B", "space_group": "P-62m", "property": "surface energy and work function", "of": {"face": "(1 0 -1 0)", "termination": "Ni, with Si at 0.29 Å beneath it as cut"}, "method": {"name": "r²SCAN on a slab", "program": "dft", "known_error": "In our r²SCAN tests, work functions were 0.2 eV too low on average and up to 0.7 (37 faces of 16 crystals), and five elements' mean surface energies within 21% of measurement; compounds' are untested."}, "notes": ["The slab has no spin, so any moment that Ni would take up at the face is left out.", "The surface stress is rough: in our test on one face of a metal, it went from 0.8 to 1.9 N/m with the mesh and the thickness.", "The cut breaks 35.1 Ni–Si (2.34 to 2.35 Å) and 23.4 Ni–Ni (2.63 Å) bonds per nm², for the two new faces together.", "The slab is bare and stoichiometric. A learned potential (PET-OMat) chose its cut and starting positions, from which r²SCAN relaxed it. A reconstruction may have been missed, and no other thickness was tried."], "values": {"surface_energy_J_per_m2": 2.34, "work_function_eV": 5.02, "tensile_surface_stress_averaged_over_directions_N_per_m": 3.0, "outer_atoms_move_out_from_slab_middle_A": {"Ni": -0.13}}, "structure": {"cell": {"a": 6.071, "c": 2.819}, "sites": [["Ni", "3f", 0.245, 0, 0], ["Ni", "3g", 0.6106, 0, 0.5], ["Si", "2c", "1/3", "2/3", 0], ["B", "1b", 0, 0, 0.5]], "relaxed_in": "r²SCAN", "starting_structure": "a measured one from the Crystallography Open Database", "slab": {"atoms": 27, "thickness_A": 15.8, "surface_cell": {"a": 2.82, "b": 6.07, "gamma": 90.0}}}, "ground_state": {"method": "r²SCAN", "program": "dft", "energy_above_hull_meV_per_atom": 0, "magnetic_order": "none"}, "run_times": {"this_property": ["The learned potential PET-OMat, first guess at the structure, which DFT may not use (9 atoms): 16 s on 4 vCPUs (AMD EPYC).", "The learned potential PET-OMat, screening and relaxations of candidate slabs, 3 runs (at most 112 atoms): from 53 s (1 face) to 3.8 min (9 faces) on 16 vCPUs (AMD EPYC), summing to 6.2 min.", "r²SCAN relaxation in a fixed cell, 3 runs (cell with vacuum): from 53 s (27 atoms, 78 k-points, 5 steps) to 77 s (45 atoms, 36 k-points, 5 steps) on 16 vCPUs (AMD EPYC), summing to 3.2 min.", "r²SCAN single point, 3 runs (cell with vacuum): from 54 s (27 atoms, 180 k-points) to 89 s (45 atoms, 81 k-points) on 16 vCPUs (AMD EPYC), summing to 3.3 min.", "r²SCAN single point, 3 runs (9 atoms): from 95 s (2,340 k-points) to 1.9 min (2,592 k-points) on 4 vCPUs (AMD EPYC), summing to 5.2 min.", "Together these used 3.8 vCPU-hours.", "These runs were for 3 cuts of its faces together."]}}